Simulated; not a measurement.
{"formula": "BaV2O6·H2O", "space_group": "P2_12_12_1", "property": "the elastic constants, and the bulk, shear and Young's moduli, in a hybrid", "method": {"name": "small strains in a hybrid, starting from the crystal as relaxed in PBE0", "program": "dft", "run_in": "PBE0", "as_run": ["The DFT code strained the relaxed crystal in PBE0. Its stresses are corrected for a coarse k-mesh by runs of r²SCAN."], "by_quantity": ["bulk modulus: PBE0, Hill's mean"], "in_general": "The crystal is strained slightly along each independent direction, in the hybrid that relaxed it and its own magnetic order. Each cell's atoms are relaxed on a coarse k-mesh, and r²SCAN's change of stress on a fine one corrects for that, except in a magnetic or correlated insulator, or where a strain nearly closes r²SCAN's gap. The moduli are Hill's means at 0 K. The DFT code relaxes the crystal and each strained cell's atoms, and gives the stresses. Our own scripts combine them and fit the constants."}, "notes": ["The DFT code strained the relaxed crystal in PBE0. Its stresses are corrected for a coarse k-mesh by runs of r²SCAN."], "values": {"bulk_modulus_in_GPa": 29, "shear_modulus_in_GPa": 17, "Young's_modulus_in_GPa": 42}, "structure": {"cell": {"a": 7.394, "b": 9.001, "c": 10.101}, "sites": [["Ba", "4a", 0.2273, 0.1134, 0.4713], ["V", "4a", 0.0234, 0.7757, 0.6765], ["V", "4a", 0.2083, 0.504, 0.4862], ["O", "4a", 0.0027, 0.2399, 0.6663], ["O", "4a", 0.0556, 0.6039, 0.5901], ["O", "4a", 0.0813, 0.39, 0.3989], ["O", "4a", 0.0948, 0.8702, 0.3413], ["O", "4a", 0.1521, 0.5994, 0.0683], ["O", "4a", 0.1759, 0.368, 0.8828], ["O", "4a", 0.1974, 0.8841, 0.6635], ["H", "4a", 0.0209, 0.8802, 0.2622], ["H", "4a", 0.1519, 0.7738, 0.337]], "relaxed_in": "PBE0", "starting_structure": "one from the Crystallography Open Database (Avtamonova et al., Izvestiya Akademii Nauk SSSR, Neorganicheskie Materialy, 1988), to which we added H by geometry"}, "notes_on_the_results": {"notes": ["Elastic constants in GPa (atoms relaxed under strains of about 1%, x along a and y in the plane of a and b): C₁₁ = 58.6, C₁₂ = 24.2, C₁₃ = 19.0, C₂₂ = 69.6, C₂₃ = 16.9, C₃₃ = 30.5, C₄₄ = 11.9, C₅₅ = 17.8, C₆₆ = 25.5.", "A polycrystal, by Hill's mean: bulk modulus 28.7 GPa, shear modulus 16.6 GPa, Young's modulus 41.7 GPa, Poisson's ratio 0.26.", "Held at PBE0's lattice and not its own, and with its atoms relaxed, r²SCAN gives a bulk modulus of 29.8 GPa and a shear modulus of 16.9 GPa."]}, "run_times": {"this_calculation": ["r²SCAN relaxation in a fixed cell for the elastic constants, 7 runs (48 atoms, 36 k-points, 8 steps): 83 s to 2.6 min each on 16 vCPUs, summing to 14 min.", "PBE0 relaxation in a fixed cell for the elastic constants, 6 runs (48 atoms, 4 k-points): from 46 s to 83 s (both of those: 5 steps) on 16 vCPUs, summing to 6.6 min.", "r²SCAN single point for the elastic constants, 6 runs (48 atoms, 4 k-points): 18 to 20 s each on 4 vCPUs (Intel Xeon), summing to 1.9 min.", "r²SCAN single point for the elastic constants, 6 runs (48 atoms, 36 k-points): 18 to 39 s each on 16 vCPUs, summing to 2.7 min.", "Together these used 6.2 vCPU-hours."]}}